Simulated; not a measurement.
{"formula": "GaTi3VSe8", "space_group": "R3m", "property": "electric field gradients and quadrupole couplings", "method": {"name": "r²SCAN", "program": "dft", "known_error": "In our tests on 74 crystals, none a known magnet or with a U, 83 quadrupole couplings lay typically 10% from the measured ones, but small ones can be far off, and in four salts with nearly degenerate d orbitals Fe's Mössbauer splittings were mostly 1.6 to 3 times too large."}, "notes": ["The gradients are for atoms at rest. Vzz is the tensor's principal value of largest size. A coupling is the size of eQVzz/h, for the isotope's tabulated quadrupole moment Q (Stone, IAEA, INDC(NDS)-0833, 2021). A site's number counts its element's sites in the structure's order.", "The gradients are those of the magnetic state, whose order, uneven filling of the orbitals or slight distortion can give a site a gradient or an asymmetry that the structure's symmetry forbids. Where it makes a site's atoms differ, the largest is given. An NQR line leaves out the hyperfine field of that order, which would split it.", "The remaining notes are on the crystal's structure and ground state.", "r²SCAN can give a metal moments that are too large, or that the real one lacks, and can choose the wrong order."], "caution": "Some of these results are doubtful; see the notes after them.", "values": {"sites": {"Ga": {"Vzz_1e21_V_per_m2": 1.95, "asymmetry": 0.0, "Vzz_axis": "along c (towards a neighbouring Se)", "isotope": "69Ga", "quadrupole_coupling_size_MHz": 8.08, "highest_NQR_line_MHz": 4.04}, "Ti": {"Vzz_1e21_V_per_m2": 0.79, "asymmetry": 0.44, "isotope": "49Ti", "quadrupole_coupling_size_MHz": 4.69, "highest_NQR_line_MHz": 0.985}, "V": {"Vzz_1e21_V_per_m2": 1.03, "asymmetry": 0.0, "isotope": "51V", "quadrupole_coupling_size_MHz": 1.29, "highest_NQR_line_MHz": 0.277}, "Se1": {"Vzz_1e21_V_per_m2": -2.84, "asymmetry": 0.0}, "Se2": {"Vzz_1e21_V_per_m2": 14.8, "asymmetry": 0.0}, "Se3": {"Vzz_1e21_V_per_m2": 17.9, "asymmetry": 0.06}, "Se4": {"Vzz_1e21_V_per_m2": 4.97, "asymmetry": 0.41}}}, "structure": {"cell": {"a": 7.385, "c": 18.069}, "sites": [["Ga", "3a", 0, 0, 0], ["Ti", "9b", 0.1484, 0.8516, 0.4616], ["V", "3a", 0, 0, 0.6036], ["Se", "3a", 0, 0, 0.3698], ["Se", "3a", 0, 0, 0.8649], ["Se", "9b", 0.1517, 0.8483, 0.705], ["Se", "9b", 0.1603, 0.8397, 0.2019]], "relaxed_in": "r²SCAN", "starting_structure": "a guess, made by putting other elements into another crystal's structure, and relaxing or resizing it with learned potentials"}, "ground_state": {"method": "r²SCAN", "program": "dft", "energy_above_hull_meV_per_atom": 0, "magnetic_order": "ferromagnetic", "kind_of_order_is_decided_in_this_method": false}, "notes_on_the_results": {"notes": ["By Löwdin's projections, Ga's p orbital along the axis of Vzz holds 0.54 electrons, and the two across it 0.57 each on average. These counts move charge from anions to cations, so they compare only between sites with like neighbours, and to about 0.03 electron. In our tests an imbalance of under 0.2 electron followed the gradient poorly.", "At Ti, V, Se1, Se2, Se3 and Se4, a coarser mesh of k-points may change the gradient by up to a quarter, or by 0.04 × 10²¹ V/m² where it is small.", "The remaining notes are on the crystal's structure and ground state.", "The magnetic order is undecided, since the lowest states are too close to rank with confidence.", "The V ions lie on a symmetry axis and, by a rough count from the net moment, may have their d level partly filled. Uniform strains that split it led to no clearly lower state, but no run started from a Jahn–Teller distortion that alternates from ion to ion. So r²SCAN could have missed a gap that needs such a distortion, or an order of the orbitals or charges.", "The ground state's bands, in r²SCAN, touch or overlap only slightly, and that functional can close a real gap."]}, "run_times": {"this_property": ["r²SCAN single point with electric field gradients, 2 runs (13 atoms, spin-polarised): 48 s (7×7×7 k-mesh) and 85 s (9×9×9 k-mesh) on 16 vCPUs (AMD EPYC).", "r²SCAN single point (13 atoms, 400 k-points, spin-polarised): 67 s on 16 vCPUs (AMD EPYC).", "Together these used 53 vCPU-minutes."]}}